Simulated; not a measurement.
{"formula": "InSn4As5", "space_group": "R3m", "property": "refractive index and optical absorption", "method": {"name": "r²SCAN+rVV10 by independent particles, moved to HSE06's gap, without excitons, local fields, phonons or spin–orbit coupling", "program": "dft", "known_error": "In our tests on 54 crystals with direct gaps over 1.2 eV, it missed the refractive index measured below the gap by 3% on average, while Abbe numbers were about a quarter too high, and absorption near the edge was often only half the measured."}, "notes": ["Local fields would lower the index and the absorption most for light polarised perpendicular to its layers. In our tests on four layered semiconductors, that index less the one within the layers was 0.2 to 0.6 too high, so a large birefringence may be half the real one, and a small one many times too small or of the wrong sign."], "caution": "Some of these results are doubtful; see the notes after them.", "structure": {"cell": {"a": 4.119, "c": 65.685}, "sites": [["In", "3a", 0, 0, 0], ["Sn", "3a", 0, 0, 0.1947], ["Sn", "3a", 0, 0, 0.3887], ["Sn", "3a", 0, 0, 0.6074], ["Sn", "3a", 0, 0, 0.8017], ["As", "3a", 0, 0, 0.155], ["As", "3a", 0, 0, 0.3492], ["As", "3a", 0, 0, 0.546], ["As", "3a", 0, 0, 0.7399], ["As", "3a", 0, 0, 0.9606]], "relaxed_in": "r²SCAN+rVV10", "starting_structure": "a calculated one from the Alexandria database"}, "values": {"refractive_index_at_long_wavelengths": 3.42, "electronic_permittivity": 11.7, "refractive_index_at_589_nm": 3.73, "refractive_index_at_589_nm_by_polarisation": {"across c": 3.88, "along c": 3.47}, "birefringence_at_long_wavelengths": 0.144, "birefringence_at_589_nm": 0.415, "abbe_number": null, "onset_of_direct_absorption_at_1_per_μm_eV": 1.08, "onset_above_band_gap_eV": 0.43, "onset_of_direct_absorption_at_10_per_μm_eV": 1.64, "direct_absorption_at_589_nm_per_μm": 25, "efficiency_of_an_ideal_solar_cell_0.5_μm_thick_by_direct_absorption_percent": 16.3}, "ground_state": {"method": "r²SCAN+rVV10", "program": "dft", "energy_above_hull_meV_per_atom": 106, "magnetic_order": "none"}, "notes_on_the_results": {"notes": ["Every transition is moved up by 0.26 eV, which makes the least direct gap 0.75 eV, as in HSE06. The band gap in HSE06 is 0.65 eV, and without phonons nothing is absorbed between the two.", "The transition across r²SCAN+rVV10's least direct gap, at Γ, is allowed: its Kane energy 2|p|²/m is 1.35 eV, as a mean over polarisations (0.00 across c and 4.1 along c).", "Direct absorption that is under 1 per μm, but can still matter in a thick piece, begins at the least direct gap of 0.75 eV.", "Some polarisation reaches 1 per μm at 0.78 eV, and at 1.36 eV all of them do, a spread of 0.58 eV. By axis, it is first reached at 1.36 eV across c and 0.78 eV along c.", "Up to 8 eV, the mean ε₂, smoothed by 0.1 eV, has a peak of 16 at 4.3 eV.", "Light of 589 nm lies above the direct gap, so the index there is the real part of a complex one, which we haven't tested and which can change fast with the wavelength. The mean index doesn't rise from 656 nm to 486, where it is 3.92 and 3.70, so it has no Abbe number.", "Sunlight (AM1.5G) offers 61.1 mA/cm² above the band gap of 0.65 eV, of which a film 500 nm thick on a mirror, with no reflection at its front, absorbs 47.4 by direct transitions. With only the radiative loss of a perfect absorber with that gap, a film's efficiency would be 16.3%.", "Spin–orbit coupling, which is left out, narrows the least direct gap by 0.05 eV, and may move the onsets by as much.", "The onsets share the error of HSE06's gap. In our tests on 27 semiconductors to which it gave under 1 eV, HSE06 missed the measured gap by 0.2 eV on average.", "The remaining notes are on the crystal's structure and ground state.", "In r²SCAN+rVV10, a gap as narrow as this crystal's is often half the real one, or less."]}, "run_times": {"this_property": ["HSE06 single point with band energies (10 atoms, 49 k-points, bands at 6 k-points): 51 s on 16 vCPUs (AMD EPYC).", "r²SCAN+rVV10 single point with independent-particle optics (10 atoms, 121 k-points, 128 bands, k·p interpolation between the k-points): 67 s on 4 vCPUs (AMD EPYC).", "r²SCAN+rVV10 single point with independent-particle optics (10 atoms, 121 k-points, 1 k-point for the optics, 14 empty bands): 69 s on 4 vCPUs (AMD EPYC).", "Together these used 23 vCPU-minutes."]}}